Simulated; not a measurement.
{"formula": "Y3Si6N11", "space_group": "P4bm", "property": "Bader charges", "method": {"name": "r²SCAN, with Bader's analysis of the density", "program": "our DFT code", "known_error": "In our tests on over 100 crystals, our DFT code's and VASP's mean charges of an element differed by 0.01 e in the median, and by about 0.3 e at most, in perchlorates, where our DFT code's match a calculation with all the electrons."}, "notes": ["Sites are numbered by element in the order of the structure's list, and are given only where an element's atoms differ by 0.05 e or more.", "A Bader charge is not an oxidation state: in a salt it's usually smaller, and in an alloy it also counts how the atoms share the space.", "Our own script averages the atoms' charges, and gives any maximum of the density on a bond between two like atoms of a non-metal or metalloid to those atoms.", "The remaining notes are on the crystal's structure and ground state.", "The gap in r²SCAN is typically 20 to 30% too narrow, by our tests."], "structure": {"cell": {"a": 9.9, "c": 4.85}, "sites": [["Y", "2a", 0, 0, 0], ["Y", "4c", 0.1826, 0.6826, 0.0128], ["Si", "4c", 0.3809, 0.8809, 0.07], ["Si", "8d", 0.0798, 0.2083, 0.5579], ["N", "2b", 0.5, 0, 0.1012], ["N", "4c", 0.3476, 0.8476, 0.7218], ["N", "8d", 0.0791, 0.2235, 0.2036], ["N", "8d", 0.0793, 0.8189, 0.6799]], "relaxed_in": "r²SCAN", "starting_structure": "a calculated one from the Materials Project"}, "values": {"mean_charges_e": {"Y": 2.12, "Si": 3.19, "N": -2.32}, "charges_of_unlike_sites_e": {"N1": -2.35, "N2": -2.4, "N3": -2.3, "N4": -2.29}, "mean_basin_volumes_Å3": {"Y": 13.6, "Si": 3.1, "N": 16.2}}, "ground_state": {"method": "r²SCAN", "program": "our DFT code", "energy_above_hull_meV_per_atom": 0, "magnetic_order": "none"}, "run_times": {"this_property": ["Our DFT code, r²SCAN single point with Bader charges (40 atoms, 80 k-points): 26 s on 16 vCPUs (AMD EPYC)."]}}